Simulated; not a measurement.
{"formula": "LaMg3Bi3", "space_group": "R-3", "property": "Seebeck coefficient against doping and temperature", "of": {"carriers": "electrons"}, "method": {"name": "Boltzmann equation at a constant relaxation time, on HSE06's bands with spin–orbit coupling, as our own script fitted them to its levels and r²SCAN's", "program": "The DFT code and BoltzTraP2 26.3.1", "known_error": "In our tests on 16 doped crystals with gaps under 1 eV in r²SCAN, it missed 66 measured coefficients by 20 μV/K in the median, and nine in ten by under 70."}, "notes": ["BoltzTraP2 interpolated the bands from 395 k-points that symmetry leaves distinct, and misses further points near the edges by about 3 meV.", "The undoped values hang on the gap, and the coefficient above all on the assumption that electrons and holes have the same relaxation time. At 300 K they hold only for a perfect crystal, since a real one's defects can outnumber so few carriers. At 300 K the coefficient can be tens of μV/K off, since the sums count no state over 18 kT from the Fermi level.", "Each mass is that of one parabolic band with as many electrons and the same conductivity or Seebeck coefficient. Those are of the electrons alone, and count the undoped crystal's own among them.", "While one sign of carrier conducts, the coefficient depends on how the relaxation time changes with energy, and not on its length. The second set of values has scattering in proportion to the density of states, which in doped crystals missed measurements by more, nearly always falling short, and sometimes had the wrong sign.", "The highest power factor is sought among the dopings of 10¹⁷ to 10²¹ per cm³ that give the coefficient the carriers' own sign, and leave the Fermi level within 0.5 eV of the gap.", "Doping only moves the Fermi level in the static crystal's bands, which is crude at 10²¹ per cm³. Phonon drag and polarons are left out, and whether the crystal can be so doped or so heated isn't calculated.", "The remaining notes are on the crystal's structure and ground state.", "Without spin–orbit coupling, the gap in r²SCAN+rVV10 of a compound of Pb, Bi or Po can be far wider than the real one, as it is in PbTe and Bi₂Te₃.", "With spin–orbit coupling a gap in r²SCAN+rVV10 is usually too narrow, so it needn't be nearer the real one than the gap without."], "caution": "Some of these results are doubtful; see the notes after them.", "structure": {"cell": {"a": 8.25, "c": 22.95}, "sites": [["La", "6c", 0, 0, 0.1663], ["Mg", "18f", 0.0022, 0.3343, 0.6235], ["Bi", "18f", 0.0014, 0.3319, 0.42]], "relaxed_in": "r²SCAN+rVV10", "starting_structure": "a guess, made by putting other elements into another crystal's structure, and relaxing or resizing it with learned potentials"}, "values": {"net_doping_per_cm3": [1e+18, 1e+19, 1e+20, 1e+21], "seebeck_coefficient_microvolt_per_K": {"300 K": [-616, -418, -225, -49], "600 K": [-158, -462, -283, -90], "900 K": [61, -136, -307, -125]}, "seebeck_coefficient_with_scattering_by_density_of_states_microvolt_per_K": {"300 K": [-572, -375, -188, -59], "600 K": [379, -270, -265, -85], "900 K": [279, 258, -203, -108]}, "seebeck_coefficient_by_axis_microvolt_per_K": {"a": {"300 K": [-617, -419, -225, -49], "600 K": [-315, -470, -283, -88], "900 K": [-50, -240, -310, -122]}, "c": {"300 K": [-598, -402, -213, -62], "600 K": [438, -231, -303, -142], "900 K": [325, 310, -237, -201]}}, "conductivity_over_relaxation_time_1e18_per_ohm_m_s": {"300 K": [0.054, 0.54, 5.2, 39], "600 K": [0.11, 0.45, 4.3, 34], "900 K": [0.86, 0.85, 3.7, 31]}, "conductivity_over_relaxation_time_by_axis_1e18_per_ohm_m_s": {"a": {"300 K": [0.079, 0.79, 7.6, 57], "600 K": [0.13, 0.65, 6.2, 50], "900 K": [0.91, 1.0, 5.4, 45]}, "c": {"300 K": [0.0042, 0.042, 0.39, 2.9], "600 K": [0.07, 0.044, 0.33, 3.1], "900 K": [0.77, 0.48, 0.4, 3.6]}}, "undoped_seebeck_coefficient_microvolt_per_K": {"300 K": 146, "600 K": 101, "900 K": 83}, "undoped_seebeck_coefficient_with_scattering_by_density_of_states_microvolt_per_K": {"300 K": 773, "600 K": 406, "900 K": 278}, "undoped_seebeck_coefficient_by_axis_microvolt_per_K": {"a": {"300 K": -206, "600 K": -63, "900 K": -26}, "c": {"300 K": 824, "600 K": 448, "900 K": 324}}, "undoped_conductivity_over_relaxation_time_1e18_per_ohm_m_s": {"300 K": 0.00046, "600 K": 0.12, "900 K": 0.88}, "undoped_conductivity_over_relaxation_time_by_axis_1e18_per_ohm_m_s": {"a": {"300 K": 0.00045, "600 K": 0.12, "900 K": 0.91}, "c": {"300 K": 0.00047, "600 K": 0.11, "900 K": 0.82}}, "undoped_carriers_of_each_sign_per_cm3": {"300 K": 3100000000000000.0, "600 K": 8.9e+17, "900 K": 7.4e+18}, "fermi_level_above_the_conduction_band_bottom_eV": {"300 K": [-0.13, -0.07, 0.0, 0.12], "600 K": [-0.28, -0.18, -0.06, 0.11], "900 K": [-0.34, -0.29, -0.14, 0.09]}, "conductivity_mass_in_electron_masses": {"300 K": [0.52, 0.52, 0.54, 0.72], "600 K": [0.64, 0.65, 0.66, 0.82], "900 K": [0.76, 0.76, 0.77, 0.91]}, "seebeck_mass_in_electron_masses": {"300 K": [2.6, 2.6, 2.6, 1.7], "600 K": [2.1, 2.1, 2.1, 1.6], "900 K": [1.9, 1.8, 1.8, 1.6]}, "highest_power_factor_over_relaxation_time_1e10_W_per_m_K2_s": {"300 K": 29, "600 K": 44, "900 K": 56}, "doping_at_that_power_factor_per_cm3": {"300 K": 2e+20, "600 K": 3e+20, "900 K": 5e+20}, "seebeck_coefficient_at_that_power_factor_microvolt_per_K": {"300 K": -167, "600 K": -185, "900 K": -184}, "gap_of_these_bands_eV": 0.48}, "ground_state": {"method": "r²SCAN+rVV10", "program": "dft", "energy_above_hull_meV_per_atom": 0, "magnetic_order": "none"}, "notes_on_the_results": {"notes": ["The bands are r²SCAN's, corrected by a fit to HSE06's own levels at 46 k-points. Near the edges the fit misses a point that is left out of it by about 8 meV, on average.", "The bands have a gap of 0.48 eV, against a gap of 0.54 eV in r²SCAN with spin–orbit coupling. HSE06 was made self-consistent on a thin k-mesh, which can widen a narrow gap by about 0.05 eV. HSE06 places f bands only roughly, so these results would be unreliable if the narrow f bands of La lay near a band edge, which this calculation doesn't tell.", "Within 0.3 eV of their bottom, the conduction bands have minima at the zone-boundary point k = (0, 0.5, 1) (3 valleys), at a point near k = (0.68, −0.33, 0.02) (6 valleys, 0.19 eV higher) and at a point near k = (0.65, −0.35, 0.6) (6 valleys, 0.29 eV higher). Here k is in the reciprocal axes of the conventional cell. Valleys with a barrier of under 15 meV between them count as one.", "The undoped crystal's own electrons and holes change the coefficient by 10 μV/K or more up to 10¹⁹ per cm³ at 600 K and up to 10²⁰ at 900 K, and the second set's often at heavier doping and lower temperature too. Those values, of which some even have their sign reversed, hang on the gap, and on giving electrons and holes the same relaxation time.", "The values without an axis are for grains of all orientations side by side. It can conduct under 5% as well along c as it does at best, so the coefficient there is of little use, and a few carriers of the other sign can set it."]}, "run_times": {"this_property": ["r²SCAN single point, 2 runs (14 atoms): 7 s (25 k-points) and 18 s (98 k-points) on 4 vCPUs (AMD EPYC).", "r²SCAN single point with band energies, 2 runs (14 atoms, 25 k-points): 8 s (bands at 32 k-points) and 15 s (bands at 44 k-points) on 16 vCPUs (AMD EPYC).", "r²SCAN single point with band energies (14 atoms, 25 k-points, bands at 15 k-points): 11 s on 4 vCPUs (AMD EPYC).", "r²SCAN+SOC single point with band energies, 11 runs (14 atoms, 25 k-points): from 17 s (bands at 4 k-points) to 89 s (bands at 67 k-points) on 16 vCPUs, summing to 8.7 min.", "Gaussian-process model of a hybrid's correction to the bands, 4 runs: 2 to 3 s each on 4 vCPUs (Intel Xeon), summing to 9 s.", "HSE06+SOC single point with band energies, 4 runs (14 atoms, 2×2×2 k-mesh, light settings): from 2.0 min (bands at 9 k-points) to 9.2 min (bands at 12 k-points) on 32 vCPUs (Intel Xeon), summing to 20 min.", "BoltzTraP2, band interpolation and Boltzmann transport (14 atoms, 9 bands, 395 irreducible k-points): 7 s on 4 vCPUs (Intel Xeon).", "BoltzTraP2, band interpolation and search for valleys (14 atoms, 9 bands, 395 irreducible k-points): 6 s on 4 vCPUs (Intel Xeon).", "Together these used 13 vCPU-hours."]}}